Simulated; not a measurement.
{"formula": "ZrTiSb", "space_group": "I4/mmm", "property": "relaxed structure and formation energy", "method": {"name": "r²SCAN", "program": "dft", "known_error": "On compounds other than oxides and halides in our tests, it missed measured formation enthalpies by 0.06 eV per atom and volumes by 1.6% on average. Its competing phases and elements may have used one too. Put on one zero, their energies agreed within 0.13 meV per atom in nine of ten, but about one magnetic run in fifty ended in another state."}, "notes": ["A learned potential took the relaxation's first steps, and DFT finished it. No distortion of lower symmetry was looked for, except any that an order of spins or orbitals brings, so the crystal may be unstable against one.", "The values with spin–orbit coupling rest on a further run, with no atom moved and the spins started along c. All the others leave it out.", "The hull is built from a list of measured and predicted phases of these elements, in the same method. Most of those were relaxed by a learned potential and then loosely by DFT, which in a few left the potential's cell as it was.", "In our tests the cohesive energies of 22 transition metals missed by 0.4 eV per atom on average, and a compound carries its elements' errors in proportion.", "The states at the Fermi level are averaged over about 0.1 eV.", "The formation energy is relative to ω-Zr (lower in r²SCAN than its usual form), ω-Ti (lower in r²SCAN than its usual form) and rhombohedral Sb.", "Our list of phases has no other structure of this formula, so none was compared."], "caution": "Some of these results are doubtful; see the notes after them.", "structure": {"cell": {"a": 4.001, "c": 15.495}, "sites": [["Zr", "4e", 0, 0, 0.1775], ["Ti", "4c", 0, 0.5, 0], ["Sb", "4e", 0, 0, 0.3688]], "relaxed_in": "r²SCAN", "before_relaxation": {"source": "a calculated one from the Open Quantum Materials Database", "space_group": "I4/mmm", "cell": {"a": 3.982, "c": 15.66}, "sites": [["Zr", "4e", 0, 0, 0.1794], ["Ti", "4c", 0, 0.5, 0], ["Sb", "4e", 0, 0, 0.3701]]}}, "values": {"formation_energy_eV_per_atom": -0.73, "energy_above_hull_meV_per_atom": 0, "cohesive_energy_eV_per_atom": 5.04, "band_gap_eV": 0.0, "states_at_fermi_level_per_eV_per_atom": 0.43, "unenhanced_sommerfeld_coefficient_mJ_per_K2_per_mol_of_atoms": 1.02, "density_g_per_cm3": 6.99, "volume_Å3_per_atom": 20.67, "magnetic_order": "antiferromagnetic", "kind_of_order_is_decided_in_this_method": true, "net_moment_μB_per_formula_unit": 0.0, "formation_energy_with_spin_orbit_eV_per_atom": -0.729, "band_gap_with_spin_orbit_eV": 0.0, "states_at_fermi_level_with_spin_orbit_per_eV_per_atom": 0.43, "dimensions_of_bonding": 3, "is_polar": false, "nearest_neighbours_Å": {"Ti–Ti": 2.83, "Ti–Sb": 2.85, "Zr–Sb": 2.92}, "neighbours": {"Zr": "5 Sb (4 at 2.92 and 1 at 2.96 Å), 4 Ti at 3.40 Å and 4 Zr at 3.61 Å", "Ti": "4 Ti at 2.83 Å, 4 Sb at 2.85 Å and 4 Zr at 3.40 Å [distorted cuboctahedron]", "Sb": "4 Ti at 2.85 Å and 5 Zr (4 at 2.92 and 1 at 2.96 Å)"}, "lowest_mixture_of_other_formulas": [{"formula": "Zr3TiSb2", "space_group": "Immm", "share_of_atoms": 0.667, "formation_energy_eV_per_atom": -0.748, "structure_is_from": "Alexandria"}, {"formula": "Ti2Sb", "space_group": "Cmce", "share_of_atoms": 0.333, "formation_energy_eV_per_atom": -0.551, "structure_is_from": "our own calculations"}], "energy_above_that_mixture_meV_per_atom": -47}, "notes_on_the_results": {"notes": ["The relaxed crystal is itself among the listed phases, one built by analogy with a form of ZrTiAs.", "Only some starts reach its moments, and DFT often gives such a metal moments that the real one lacks, so this one's may not be real.", "In its magnetic order, a distortion strains the crystal by up to 0.5% and shifts atoms by up to 0.02 Å, which is averaged out in the structure that is given."]}, "run_times": {"relaxation_and_ground_state": ["The learned potential PET-MAD, first guess at the structure, which DFT may not use (6 atoms): 12 s on 4 vCPUs (Intel Xeon).", "r²SCAN single point, 11 runs: from 8 s (6 atoms, 64 k-points, spin-polarised) to 28 s (6 atoms, 800 k-points, spin-polarised) on 4 vCPUs (AMD EPYC), summing to 3.2 min.", "r²SCAN single point, 7 runs (12 atoms, spin-polarised): from 12 s (200 k-points, light settings) to 1.7 min (288 k-points, light settings) on 16 vCPUs (AMD EPYC), summing to 4.3 min.", "r²SCAN relaxation, 2 runs (spin-polarised, 5 steps): 11 s (6 atoms, 400 k-points) and 56 s (12 atoms, 160 k-points) on 16 vCPUs (AMD EPYC).", "r²SCAN single point (12 atoms, 196 k-points, spin-polarised, light settings): 69 s on 4 vCPUs (AMD EPYC).", "r²SCAN single point (24 atoms, 144 k-points, spin-polarised, light settings): 72 s on 16 vCPUs (AMD EPYC).", "r²SCAN single point with band energies (12 atoms, 400 k-points, bands at 282 k-points, spin-polarised): 93 s on 16 vCPUs (AMD EPYC).", "r²SCAN single point with density of states (12 atoms, 80 k-points, 640-point k-mesh for the density of states, spin-polarised): 45 s on 16 vCPUs (AMD EPYC).", "r²SCAN+SOC single point with density of states (12 atoms, 80 k-points, 640-point k-mesh for the density of states): 4.0 min on 16 vCPUs (AMD EPYC).", "Together these used 3.8 vCPU-hours."]}}